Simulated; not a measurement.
{"formula": "Rb4(O2)Br3", "space_group": "C2/c", "property": "electric field gradients and quadrupole couplings", "method": {"name": "r²SCAN+rVV10", "program": "dft", "known_error": "In our tests on 74 crystals, none a known magnet or with a U, 83 quadrupole couplings lay typically 10% from the measured ones, but small ones can be far off, and in four salts with nearly degenerate d orbitals Fe's Mössbauer splittings were mostly 1.6 to 3 times too large."}, "notes": ["The gradients are for atoms at rest. Vzz is the tensor's principal value of largest size. A coupling is the size of eQVzz/h, for the isotope's tabulated quadrupole moment Q (Stone, IAEA, INDC(NDS)-0833, 2021). A site's number counts its element's sites in the structure's order.", "The gradients are those of the magnetic state, whose order, uneven filling of the orbitals or slight distortion can give a site a gradient or an asymmetry that the structure's symmetry forbids. Where it makes a site's atoms differ, the largest is given. An NQR line leaves out the hyperfine field of that order, which would split it.", "The remaining notes are on the crystal's structure and ground state.", "Where the moments lie on non-metals, the gap in r²SCAN+rVV10 can be far narrower than a hybrid functional's.", "r²SCAN+rVV10 can choose the wrong magnetic order, or give one to a crystal that really has none."], "caution": "Some of these results are doubtful; see the notes after them.", "structure": {"cell": {"a": 15.433, "b": 9.015, "c": 8.636, "beta": 90.07}, "sites": [["Rb", "8f", 0.0662, 0.2249, 0.0177], ["Rb", "8f", 0.2168, 0.4622, 0.3385], ["O", "8f", 0.2494, 0.2842, 0.0686], ["Br", "4e", 0, 0.5232, 0.25], ["Br", "8f", 0.1324, 0.1173, 0.3902]], "relaxed_in": "r²SCAN+rVV10", "starting_structure": "a calculated one from the Alexandria database"}, "values": {"sites": {"Rb1": {"Vzz_1e21_V_per_m2": -3.53, "asymmetry": 0.13, "isotope": "87Rb", "quadrupole_coupling_size_MHz": 11.4, "highest_NQR_line_MHz": 5.72}, "Rb2": {"Vzz_1e21_V_per_m2": -3.02, "asymmetry": 0.41, "isotope": "87Rb", "quadrupole_coupling_size_MHz": 9.76, "highest_NQR_line_MHz": 5.01}, "O": {"Vzz_1e21_V_per_m2": -24.4, "asymmetry": 0.87, "isotope": "17O", "quadrupole_coupling_size_MHz": 15.1, "highest_NQR_line_MHz": 4.08}, "Br1": {"Vzz_1e21_V_per_m2": 3.04, "asymmetry": 0.57, "Vzz_axis": "at 76° to its shortest bond (to Rb)", "isotope": "79Br", "quadrupole_coupling_size_MHz": 22.7, "highest_NQR_line_MHz": 11.9}, "Br2": {"Vzz_1e21_V_per_m2": -1.62, "asymmetry": 0.63, "Vzz_axis": "towards a neighbouring O", "isotope": "79Br", "quadrupole_coupling_size_MHz": 12.1, "highest_NQR_line_MHz": 6.44}}}, "ground_state": {"method": "r²SCAN+rVV10", "program": "dft", "energy_above_hull_meV_per_atom": 42, "magnetic_order": "ferromagnetic", "kind_of_order_is_decided_in_this_method": false}, "notes_on_the_results": {"notes": ["By Löwdin's projections, Br1's p orbital along the axis of Vzz holds 1.92 electrons, and the two across it 1.93 each on average; Br2's p orbital along the axis of Vzz holds 1.93 electrons, and the two across it 1.93 each on average. These counts move charge from anions to cations, so they compare only between sites with like neighbours, and to about 0.03 electron. In our tests an imbalance of under 0.2 electron followed the gradient poorly.", "Where the asymmetry is near 1, Vzz's sign and axis say little.", "The remaining notes are on the crystal's structure and ground state.", "The magnetic order is undecided, since the lowest states are too close to rank with confidence."]}, "run_times": {"this_property": ["r²SCAN+rVV10 single point with electric field gradients (18 atoms, 72 k-points, spin-polarised): 68 s on 16 vCPUs (Intel Xeon).", "r²SCAN+rVV10 single point (18 atoms, 72 k-points, spin-polarised): 51 s on 16 vCPUs (Intel Xeon).", "Together these used 32 vCPU-minutes."]}}